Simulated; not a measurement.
{"formula": "NaInF3", "space_group": "C2/m", "property": "Bader charges", "method": {"name": "r²SCAN, with Bader's analysis of the density", "program": "our DFT code", "known_error": "In our tests on over 100 crystals, our DFT code's and VASP's mean charges of an element differed by 0.01 e in the median, and by about 0.3 e at most, in perchlorates, where our DFT code's match a calculation with all the electrons."}, "notes": ["A Bader charge is not an oxidation state: in a salt it's usually smaller, and in an alloy it also counts how the atoms share the space.", "Our own script averages the atoms' charges, and gives any maximum of the density on a bond between two like atoms of a non-metal or metalloid to those atoms.", "The remaining notes are on the crystal's structure and ground state.", "The gap of a halide in r²SCAN is typically 25 to 35% too narrow, by our tests."], "caution": "The crystal's structure or ground state is in some doubt; see the notes after the results.", "structure": {"cell": {"a": 11.916, "b": 3.367, "c": 8.236, "beta": 108}, "sites": [["Na", "4i", 0.1802, 0, 0.1179], ["In", "4i", 0.4513, 0, 0.3259], ["F", "4i", 0.0466, 0, 0.2544], ["F", "4i", 0.1813, 0, 0.705], ["F", "4i", 0.3646, 0, 0.0655]], "relaxed_in": "r²SCAN", "starting_structure": "a calculated one from the Alexandria database"}, "values": {"mean_charges_e": {"Na": 0.91, "In": 1.52, "F": -0.81}, "mean_basin_volumes_Å3": {"Na": 8.4, "In": 17.1, "F": 16.5}}, "ground_state": {"method": "r²SCAN", "program": "our DFT code", "energy_above_hull_meV_per_atom": 33, "magnetic_order": "none"}, "notes_on_the_results": {"notes": ["The basins leave out 5% of the cell, where the density is under 0.001 electrons per bohr³.", "The remaining notes are on the crystal's structure and ground state.", "The crystal's relaxation began in space group P-1 with 10 atoms in the primitive cell, and ended within 0.03 Å of the higher symmetry of space group C2/m.", "Learned potentials relaxed some other structures of this formula and put them higher, and DFT didn't calculate them, so one may still be lower."]}, "run_times": {"this_property": ["Our DFT code, r²SCAN single point with Bader charges (10 atoms, 264 k-points): 4 s on 16 vCPUs (AMD EPYC)."]}}